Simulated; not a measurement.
{"formula": "In2SeS2", "space_group": "P-3m1", "property": "quasiparticle band gap", "method": {"name": "G₀W₀ from r²SCAN, without phonons or spin–orbit coupling, but for the values that name the coupling", "program": "dft", "known_error": "In our tests on 16 semiconductors with heavy atoms, none an oxide, G₀W₀ from r²SCAN missed the measured band gap by 0.2 eV on average without spin–orbit coupling, and by 0.13 with it."}, "notes": ["For the gap with spin–orbit coupling, each band edge is moved as the coupling moves it in r²SCAN.", "The DFT code gives the quasiparticle levels, and our own scripts extrapolate them in plane waves and k-points and interpolate them onto a denser mesh of k-points.", "Coordinates of k are in the reciprocal axes of the conventional cell."], "caution": "The crystal's structure or ground state is in some doubt; see the notes after the results.", "structure": {"cell": {"a": 3.854, "c": 9.186}, "sites": [["In", "2d", "1/3", "2/3", 0.2049], ["Se", "1a", 0, 0, 0], ["S", "2d", "1/3", "2/3", 0.6649]], "relaxed_in": "r²SCAN+rVV10", "starting_structure": "a calculated one from the Alexandria database"}, "values": {"band_gap_eV": 1.24, "gap_type": "indirect", "valence_top_at": "near k = (0.12, 0.12, 0)", "conduction_bottom_at": "M", "least_direct_gap_eV": 1.68, "least_direct_gap_at": "M", "numerical_error_eV": 0.06, "quasiparticle_weight_at_valence_top": 0.74, "quasiparticle_weight_at_conduction_bottom": 0.79, "gap_between_the_same_states_in_r²SCAN_eV": 0.67, "gap_between_the_same_states_with_bare_exchange_eV": 6.0, "band_gap_with_spin_orbit_eV": 1.23, "least_direct_gap_with_spin_orbit_eV": 1.66}, "ground_state": {"method": "r²SCAN+rVV10", "program": "dft", "energy_above_hull_meV_per_atom": 35, "band_gap_eV": 0.65, "magnetic_order": "none"}, "notes_on_the_results": {"notes": ["G₀W₀ starts from r²SCAN without rVV10, whose gap on this structure is 0.67 eV.", "On 144 k-points, with the screening and the empty bands cut off at 100 eV, G₀W₀'s gap is an unconverged 1.07 eV. Extrapolating the mesh, from 72 and 144 points, changes that by +0.01 eV. Extrapolating the basis, by runs with harder PAW files and cutoffs of up to 400 eV on a coarser mesh, and by a remainder that is fitted to higher cutoffs in small cells, changes it by +0.16 eV. An edge lies between the mesh's points, where the correction is interpolated. The numerical error is about ±0.06 eV, mostly from the basis.", "Spin–orbit coupling changes r²SCAN's gap by under 0.02 eV.", "The remaining notes are on the crystal's structure and ground state.", "The crystal's relaxation moved far from the starting structure.", "The crystal's relaxation began in space group C2/m with 10 atoms in the primitive cell, and ended within 0.03 Å of the higher symmetry of space group P-3m1."]}, "run_times": {"this_property": ["G₀W₀@r²SCAN quasiparticle energies with their ground state, 4 runs (5 atoms): from 6 s (4 k-points, 295 bands, 100 eV screening cutoff) to 19 s (72 k-points, 295 bands, 100 eV screening cutoff) on 4 vCPUs (AMD EPYC), summing to 51 s.", "G₀W₀@r²SCAN quasiparticle energies with their ground state, 2 runs (5 atoms): 15 s (144 k-points, 295 bands, 100 eV screening cutoff) and 18 s (4 k-points, 2,182 bands, 400 eV screening cutoff) on 16 vCPUs (AMD EPYC).", "r²SCAN+rVV10 single point with band energies, 2 runs (5 atoms, 243 k-points): 6 s (bands at 2 k-points) and 7 s (bands at 20 k-points) on 4 vCPUs (AMD EPYC).", "r²SCAN single point, 2 runs (5 atoms): 6 s (72 k-points) and 8 s (400 k-points) on 4 vCPUs (AMD EPYC).", "r²SCAN single point with band energies, 4 runs (5 atoms, 243 k-points): from 6 s (bands at 26 k-points) to 8 s (bands at 140 k-points) on 4 vCPUs (AMD EPYC), summing to 27 s.", "r²SCAN+SOC single point with band energies (5 atoms, 144 k-points, with a search for the band edges over many further k-points): 8 s on 16 vCPUs (AMD EPYC).", "r²SCAN single point with band energies (5 atoms, 243 k-points, bands at 2 k-points): 5 s on 4 vCPUs (AMD EPYC).", "Together these used 18 vCPU-minutes."]}}